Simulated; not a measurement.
{"formula": "Mg3CuGa3", "space_group": "C2/m", "property": "optical response and colour of a metal", "method": {"name": "r²SCAN", "program": "dft", "known_error": "In our tests on 21 metals, its reflectance near 633 nm missed the measured one by 4 percentage points in the median, but by 19 to 28 in copper, TiN and AuAl₂, and in an earlier test by 38 in VN."}, "notes": ["The spectrum is that of independent particles, without local fields or spin–orbit coupling. The free electrons' damping isn't calculated, but taken as 0.1 eV. The transitions between bands are smeared by 0.1 eV, and their lifetimes, which would smooth peaks and dips, are left out.", "A reflectance is a flat surface's at normal incidence, and the colour is that of its mirror reflection in daylight. They and ε are means over polarisations. The film is free-standing and has that mean ε, and the sunlight is AM1.5G. The sphere is far smaller than the wavelength, and a value for a range is a mean over photon energy. The dip is the lowest clear local minimum from 390 to 750 nm, and its place is only rough.", "The lowest plasmon is taken as the first energy at which ε₁ rises through zero with an ε₂ under 2, or under 5 if that zero is sharp. The strongest peak of energy loss can lie far higher. Over 8 eV ε₁ often grazes zero, so the plasmon can be many eV wide, and another zero could have counted. Its energy hasn't been tested against measurement."], "structure": {"cell": {"a": 9.688, "b": 4.141, "c": 13.389, "beta": 108.23}, "sites": [["Mg", "4i", 0.0284, 0, 0.3831], ["Mg", "4i", 0.1032, 0, 0.9196], ["Mg", "4i", 0.2378, 0, 0.2313], ["Cu", "4i", 0.2602, 0, 0.6098], ["Ga", "4i", 0.3596, 0, 0.4559], ["Ga", "4i", 0.386, 0, 0.9225], ["Ga", "4i", 0.4745, 0, 0.7638]], "relaxed_in": "r²SCAN", "starting_structure": "a calculated one from the Alexandria database"}, "values": {"unscreened_plasma_energy_of_free_electrons_eV": 5.69, "least_unscreened_plasma_energy_over_polarisations_eV": 4.79, "polarisation_of_plasmon_and_onset": "in the direction in which the crystal conducts best", "lowest_plasmon_eV": 13.35, "interband_onset_eV": null, "reflectance_percent": {"450 nm": 69, "550 nm": 57, "633 nm": 59, "650 nm": 61}, "permittivity_at_633_nm": {"ε1": -5.3, "ε2": 22}, "dip_in_reflectance": {"wavelength_nm": 570, "reflectance_percent": 56}, "interband_ε2": {"0.5 eV": 86, "0.75 eV": 49, "1 eV": 37, "1.25 eV": 28, "1.5 eV": 24, "2 eV": 21, "3 eV": 17, "5 eV": 3.4}, "plasmonic_quality_−ε1/ε2_at_633_nm": 0.25, "colour_CIELAB": {"L*": 81, "a*": 2, "b*": -9, "C*": 9}, "sunlight_absorbed_by_an_opaque_piece_percent": 31, "daylight_through_a_10_nm_film_percent": 18, "width_of_hyperbolic_range_eV": 0.0, "absorption_of_a_small_sphere_in_water_um2_per_um3": {"400 to 700 nm": 10, "700 to 1350 nm": 4.3}, "mean_interband_ε2_from_800_to_2500_nm": 40}, "ground_state": {"method": "r²SCAN", "program": "dft", "energy_above_hull_meV_per_atom": 30, "magnetic_order": "none"}, "notes_on_the_results": {"notes": ["The free electrons' plasma energy is 5.69 eV (6.5 along b, 5.6 nearly perpendicular to the ab plane and 4.8 at 6° from a). The plasmon is given for light polarised in the direction in which the crystal conducts best. That polarisation's ε₁ first rises through zero at 2.08 eV, but with an ε₂ of 13 that is too damped to count as a plasmon. The lowest zero that is sharp, or has little loss, is the plasmon at 13.35 eV.", "Up to 8 eV, the mean ε₂ of the transitions between bands has a local peak of 29 at 2.5 eV. For light polarised in the direction in which the crystal conducts best, the ε₂ of the transitions between bands is already over 1 at 0.3 eV, the lowest energy that is looked at, so no onset is given. A clear window, in which it stays under 1 just above the plasmon, is looked for only where the plasmon lies under 5 eV.", "At 633 nm, by axis, ε is −12 + 25i along c, −3.5 + 13i along b and −0.62 + 26i perpendicular to the bc plane. Depending on the polarisation, the reflectance runs from 53 to 66%, a contrast of 13 points.", "Between 0.5 and 5 eV, a small sphere of it in water absorbs with its most prominent peak at 2.08 eV, where its cross-section for each volume is 11 μm² per μm³ and ε is 0.06 + 13i for the polarisation that absorbs most. By 5 eV that cross-section has risen further, to 103. The sphere's plasmon needs ε₁ near −3.5 and a small ε₂.", "From 2.07 eV to 2.54 eV, ε₁ is negative for one polarisation and positive for another, and that is the widest of several such stretches. But to count as hyperbolic it has to be larger in size than ε₂ in both, and no such range is 0.05 eV wide. Within that stretch it comes nearest at 2.24 eV, where ε is −12 + 25i at 10° from c and 6.2 + 17i along b."]}, "run_times": {"this_property": ["r²SCAN single point with independent-particle optics (14 atoms, 288 k-points, 144-point k-mesh for the optics, 166 bands, k·p interpolation between the k-points): 79 s on 16 vCPUs (AMD EPYC)."]}}